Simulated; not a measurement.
{"formula": "Pr5NiPb3", "space_group": "P6_3/mcm", "property": "electric field gradients and quadrupole couplings", "method": {"name": "r²SCAN", "program": "our DFT code", "known_error": "In our tests on 74 crystals, none a known magnet or with a U, 83 quadrupole couplings lay typically 10% from the measured ones, but small ones can be far off, and in four salts with nearly degenerate d orbitals Fe's Mössbauer splittings were mostly 1.6 to 3 times too large."}, "notes": ["The gradients are for atoms at rest. Vzz is the tensor's principal value of largest size. A coupling is the size of eQVzz/h, for the isotope's tabulated quadrupole moment Q (Stone, IAEA, INDC(NDS)-0833, 2021). A site's number counts its element's sites in the structure's order.", "Spin–orbit coupling is left out, which can move the gradients at and beside Pb. In our tests it moved some heavy elements' by next to nothing, and Bi's in Bi₂Se₃ by over half.", "The gradient at Ni is less sure than the known error says. In our repeats of gradients over 0.3 × 10²¹ V/m² that passed our other checks, our DFT code's and VASP's sizes differed by over a quarter at 17 of 48 sites of Ni and 12 of 44 of Ir, against 4% of all others.", "We haven't compared a gradient at Pb with measurement, so the known error doesn't cover it.", "The gradients are those of the magnetic state, whose order, uneven filling of the orbitals or slight distortion can give a site a gradient or an asymmetry that the structure's symmetry forbids. Where it makes a site's atoms differ, the largest is given. An NQR line leaves out the hyperfine field of that order, which would split it.", "In our tests on five metals of lanthanides with 4f in the core, each relaxed in both codes, our DFT code's and VASP's gradients at atoms other than the lanthanide and Pt differed by up to a quarter, and small ones and their asymmetries by more.", "Any hyperfine field from the 4f moments of Pr is left out.", "The remaining notes are on the crystal's structure and ground state.", "Pr is calculated as trivalent, with its 4f electrons held in the core, so their moment and levels are left out. Its PAW file is pslibrary's, regenerated with an added f projector that was set by agreement with VASP.", "The ground state's values with spin–orbit coupling are our DFT code's without it, plus the changes that VASP finds in r²SCAN, since our DFT code can't add it with our PAW files that hold 4f electrons in the core."], "caution": "Some of these results are doubtful; see the notes after them.", "values": {"sites": {"Pr1": {"Vzz_1e21_V_per_m2": null}, "Pr2": {"Vzz_1e21_V_per_m2": null}, "Ni": {"Vzz_1e21_V_per_m2": -0.67, "asymmetry": 0.0, "Vzz_axis": "along c", "isotope": "61Ni", "quadrupole_coupling_size_MHz": 2.62, "highest_NQR_line_MHz": 1.31}, "Pb": {"Vzz_1e21_V_per_m2": 29.8, "asymmetry": 0.35}}}, "structure": {"cell": {"a": 9.509, "c": 7.065}, "sites": [["Pr", "4d", "1/3", "2/3", 0], ["Pr", "6g", 0.2393, 0, 0.25], ["Ni", "2b", 0, 0, 0], ["Pb", "6g", 0.6003, 0, 0.25]], "relaxed_in": "r²SCAN", "starting_structure": "a calculated one from the Materials Project"}, "ground_state": {"method": "r²SCAN", "program": "our DFT code", "energy_above_hull_meV_per_atom": 38, "magnetic_order_without_4f_moments": "ferromagnetic", "kind_of_order_is_decided_in_this_method": false}, "notes_on_the_results": {"notes": ["In 10²¹ V/m², Vzz comes out as +1.94 (asymmetry 0.00) at Pr1 and +5.06 (asymmetry 0.16) at Pr2. That isn't given as a value, since the 4f electrons are frozen as a round shell, which leaves out their own gradient.", "At Ni, a coarser mesh of k-points changes the gradient by 12%.", "By Löwdin's projections, Ni's d orbitals hold 8.94 electrons, and dxy + dx²−y² − (dxz + dyz)/2 − dz² is +0.02, with z along the axis of Vzz. These counts move charge from anions to cations, so they compare only between sites with like neighbours, and to about 0.03 electron. A positive imbalance makes Vzz more positive, but uneven p orbitals, which aren't counted, often outweigh it.", "At Pb, a coarser mesh of k-points may change the gradient by up to a quarter, or by 0.04 × 10²¹ V/m² where it is small.", "The remaining notes are on the crystal's structure and ground state.", "The magnetic order is undecided, since the lowest states are too close to rank with confidence. DFT often gives a metal weak moments, outside its 4f shells, that the real one lacks, so this one's may not be real. In the real crystal, ordered 4f spins can induce such weak moments, and set their order."]}, "run_times": {"this_property": ["Our DFT code, r²SCAN single point with electric field gradients, 2 runs (18 atoms, spin-polarised): 59 s (189 k-points) and 91 s (441 k-points) on 16 vCPUs (AMD EPYC).", "Our DFT code, r²SCAN single point (18 atoms, 189 k-points, spin-polarised): 71 s on 16 vCPUs (AMD EPYC).", "Together these used 59 vCPU-minutes."]}}